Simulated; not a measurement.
{"formula": "Zn2(PO4)(OH)", "space_group": "Pnnm", "property": "relaxed structure and formation energy", "method": {"name": "r²SCAN", "program": "dft", "known_error": "On oxides and halides in our tests, it missed measured formation enthalpies by 0.07 eV per atom and volumes by 1% on average. Its competing phases and elements may have used any of our builds. Put on one zero, their energies agreed within 0.13 meV per atom in nine of ten, but about one magnetic run in fifty ended in another state."}, "notes": ["The hull is built from a list of measured and predicted phases of these elements, in the same method. Most of those were relaxed by a learned potential and then loosely by DFT, which in a few left the potential's cell as it was.", "A label such as Zn1 counts that element's sites, in the structure's order.", "The formation energy is relative to hcp Zn, H₂ molecules, black P (measured enthalpies usually start from red P or else from white P, which lies higher) and O₂ molecules.", "A real form can lie above another if it is made at high pressure or temperature. DFT can also misrank two forms, as r²SCAN puts rutile above anatase, and hcp Co above bcc.", "The gap in r²SCAN is typically 20 to 30% too narrow, by our tests."], "structure": {"cell": {"a": 8.059, "b": 8.303, "c": 5.962}, "sites": [["Zn", "4e", 0, 0, 0.2473], ["Zn", "4g", 0.1368, 0.3641, 0], ["H", "4g", 0.2259, 0.0812, 0], ["P", "4g", 0.2498, 0.7408, 0], ["O", "4g", 0.113, 0.6098, 0], ["O", "4g", 0.1149, 0.125, 0], ["O", "4g", 0.4178, 0.6491, 0], ["O", "8h", 0.232, 0.849, 0.2092]], "relaxed_in": "r²SCAN", "before_relaxation": {"source": "a measured one from the Crystallography Open Database", "space_group": "P2_12_12", "cell": {"a": 8.099, "b": 8.325, "c": 5.966}, "sites": [["Zn", "2a", 0, 0, 0.0029], ["Zn", "2a", 0, 0, 0.4961], ["Zn", "4c", 0.1351, 0.6377, 0.2558], ["H", "4c", 0.19, 0.94, 0.25], ["P", "4c", 0.2498, 0.7614, 0.7488], ["O", "4c", 0.0833, 0.8539, 0.7549], ["O", "4c", 0.111, 0.3907, 0.242], ["O", "4c", 0.1177, 0.8766, 0.2548], ["O", "4c", 0.2305, 0.1518, 0.4588], ["O", "4c", 0.2373, 0.154, 0.0402]]}}, "values": {"formation_energy_eV_per_atom": -1.915, "energy_above_hull_meV_per_atom": 7, "cohesive_energy_eV_per_atom": 4.46, "band_gap_eV": 3.78, "gap_is_direct": false, "least_direct_gap_eV": 4.04, "density_g_per_cm3": 4.04, "volume_Å3_per_atom": 11.08, "magnetic_order": "none", "dimensions_of_bonding": 3, "is_polar": false, "nearest_neighbours_Å": {"H–O": 0.97, "P–O": 1.54, "Zn–O": 1.99}, "neighbours": {"Zn1": "6 O (2 at 2.03, 2 at 2.06 and 2 at 2.26 Å) [ZnO₆ octahedron, uneven bonds, angles 80 to 98°]", "Zn2": "5 O at 1.99 to 2.05 Å [ZnO₅ trigonal bipyramid]", "H": "1 O at 0.97 Å, with 2 O to the side at 2.30 Å (O–H···O 110°)", "P": "4 O (2 at 1.54 and 2 at 1.55 Å)", "O1, O3 and O4": "1 P at 1.54 to 1.55 Å and 2 Zn at 2.02 to 2.26 Å", "O2": "1 H at 0.97 Å and 3 Zn (1 at 1.99 and 2 at 2.03 Å)"}, "shortest_distances_of_other_pairs_Å": {"Zn–Zn": 2.95}, "lowest_mixture_of_other_formulas": [{"formula": "Zn3(PO4)2·H2O", "space_group": "P2_1/c", "share_of_atoms": 0.889, "formation_energy_eV_per_atom": -1.938, "structure_is_from": "the Materials Project"}, {"formula": "ZnO", "space_group": "P6_3mc", "share_of_atoms": 0.111, "formation_energy_eV_per_atom": -1.636, "structure_is_from": "the Materials Project"}], "energy_above_that_mixture_meV_per_atom": -10}, "measured": ["Measured at an unlisted temperature, in space group P2_12_12: a = 8.099 Å, b = 8.325 Å and c = 5.966 Å (Kawahara et al., Mineralogical Journal 17, 132, 1994; COD 1544668). The relaxed volume is 0.8% smaller. The relaxed crystal is more symmetric than the measured one: its cell's shape differs by strains of up to 0.2%, and its atoms are displaced by up to 0.34 Å.", "Measured on Zn2(PO4)(OH) (tarbuttite, P-1): density 4.15 g/cm³.", "Measured on Zn2(PO4)(OH) (tarbuttite, P-1): density 4.12 g/cm³ (single crystal, yellowish natural crystals).", "Measured on Zn2(PO4)(OH) (tarbuttite, P-1): density 4.11 g/cm³ (calculated from X-ray cell).", "Measured on Zn2PHO5 (P-1): volume 10.82 Å³/atom (diffraction)."], "notes_on_the_results": {"notes": ["DFT reaches this structure both by itself and after a learned potential has taken the relaxation's first steps. No distortion of lower symmetry was looked for, except any that an order of spins or orbitals brings, so the crystal may be unstable against one.", "The crystal's relaxation began in space group P2_12_12 with 36 atoms in the primitive cell, and ended within 0.03 Å of the higher symmetry of space group Pnnm.", "Through its 6 O, Zn1 shares edges with 2 Zn, and corners with 4 Zn (Zn–O–Zn 108 to 123°) and 4 P. Through its 5 O, Zn2 shares an edge with 1 Zn, and corners with 4 Zn (Zn–O–Zn 108 to 123°) and 4 P. Through its 4 O, P shares corners with 8 Zn.", "The crystal lies 7 meV per atom above another structure of this formula, a measured one (COD 9009553) in space group P-1. That structure has a formation energy of −1.922 eV per atom and 10.8 Å³ per atom, and is listed with 18 atoms in its primitive cell. On its own mesh of k-points, that structure's gap is 4.0 eV in r²SCAN.", "The relaxed crystal is itself among the listed phases, one from the Materials Project, and the Materials Project or the COD lists a sample in its space group.", "No moments survive from a start with parallel spins.", "The band gap is indirect, from the zone-boundary point k = (0, 0.5, 0.5) to Γ. The least direct gap lies at Γ. Here k is in the reciprocal axes of the conventional cell."]}, "run_times": {"relaxation_and_ground_state": ["The learned potential PET-MAD, first guess at the structure, which DFT may not use (36 atoms): 21 s on 4 vCPUs (AMD EPYC).", "r²SCAN single point, 2 runs (36 atoms, 24 k-points, spin-polarised): 43 s each on 4 vCPUs (AMD EPYC).", "r²SCAN relaxation, 3 runs (36 atoms): from 15 s (24 k-points, 7 steps) to 24 s (120 k-points, 2 steps) on 16 vCPUs (AMD EPYC), summing to 54 s.", "r²SCAN single point with band energies (36 atoms, 24 k-points, bands at 36 k-points): 19 s on 16 vCPUs (AMD EPYC).", "r²SCAN single point with band energies (36 atoms, 24 k-points, bands at 8 k-points): 32 s on 4 vCPUs (AMD EPYC).", "Together these used 29 vCPU-minutes."]}}